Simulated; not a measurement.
{"formula": "K3NdTb2Te6", "space_group": "C2/m", "property": "band gap", "method": {"name": "HSE06, without phonons or spin–orbit coupling, but for the values that name the coupling", "program": "our DFT code", "known_error": "In our tests on six semiconductors with 4f electrons in the core, HSE06's gap was narrower than the measured one, mostly an edge of absorption, by 0.35 eV on average and by up to 0.6."}, "notes": ["HSE06's band edges were sought on its k-mesh, at points where the ground state's bands lie at or near their edges, and where its own levels pointed to a narrower gap. So a place that symmetry doesn't fix is usually taken from those bands, and is only rough.", "Real 4f levels can lie within the gap, and absorb light below it.", "Coordinates of k are in the reciprocal axes of the conventional cell.", "The remaining notes are on the crystal's structure and ground state.", "Nd and Tb are calculated as trivalent, with their 4f electrons held in the core, so those moments and levels are left out. Their PAW files are pslibrary's, regenerated with an added f projector that was set by agreement with VASP.", "The ground state's values with spin–orbit coupling are our DFT code's without it, plus the changes that VASP finds in r²SCAN, since our DFT code can't add it with our PAW files that hold 4f electrons in the core."], "caution": "The crystal's structure or ground state is in some doubt; see the notes after the results.", "structure": {"cell": {"a": 7.807, "b": 13.522, "c": 8.513, "beta": 107.81}, "sites": [["K", "2a", 0, 0, 0], ["K", "4g", 0, 0.3356, 0], ["Nd", "2d", 0, 0.5, 0.5], ["Tb", "4h", 0, 0.167, 0.5], ["Te", "4i", 0.2312, 0, 0.7138], ["Te", "8j", 0.2416, 0.33, 0.7146]], "relaxed_in": "r²SCAN+rVV10", "starting_structure": "a calculated one from the Alexandria database"}, "values": {"band_gap_eV": 1.88, "gap_type": "indirect", "valence_top_at": "Γ", "conduction_bottom_at": "zone-boundary point k = (0, 1, 0)", "least_direct_gap_eV": 2.52, "least_direct_gap_at": "near k = (0, 0.84, 0)", "band_gap_with_spin_orbit_eV": 1.58, "least_direct_gap_with_spin_orbit_eV": 2.39}, "ground_state": {"method": "r²SCAN+rVV10", "program": "our DFT code", "energy_above_hull_meV_per_atom": 1, "band_gap_eV": 1.52, "band_gap_with_spin_orbit_eV": 1.22, "magnetic_order_without_4f_moments": "none"}, "notes_on_the_results": {"notes": ["The gap with spin–orbit coupling is HSE06's, less the 0.30 eV that the coupling takes from the gap in VASP's r²SCAN on this structure. That is only an estimate, and may be too wide, since VASP's band edges weren't searched for. The least direct gap with it is estimated in the same way. The coupling can't be added in our DFT code, since our PAW files with 4f electrons in the core are only scalar-relativistic.", "The remaining notes are on the crystal's structure and ground state.", "The ground state's band edges weren't searched for again with spin–orbit coupling, so its gap with that may be too wide."]}, "run_times": {"this_property": ["Our DFT code, HSE06 single point with band energies (12 atoms, 3×3×3 k-mesh, bands at 8 k-points): 8.2 min on 16 vCPUs (Intel Xeon)."]}}